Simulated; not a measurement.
{"formula": "IrAs3", "space_group": "Im-3", "property": "relaxed structure and ground state", "method": {"name": "MS2", "program": "VASP 6.6.1", "in_general": "The crystal is relaxed with density functional theory in VASP, a plane-wave PAW code, using MS2, a meta-GGA functional, with spin. DFT starts from a learned potential's guess (PET-MAD or PET-OMat) where that lies near the starting structure, and from the starting structure too where the guess goes far. A few collinear magnetic orders are tried wherever a moment survives, and the relaxation keeps the starting symmetry unless such an order lowers it. All this is at 0 K, for perfectly ordered crystals, without zero-point energy, spin–orbit coupling, a Hubbard U or long-range dispersion forces. VASP gives the energies, forces and stresses, and our own optimiser moves the atoms and the cell, with the stress corrected for the finite cutoff. In our tests, runs on one structure settled in states up to 0.17 eV per atom apart, and volumes were up to 8% too small."}, "values": {"volume_Å3_per_atom": 18.82, "density_g_per_cm3": 9.2, "formation_energy_eV_per_atom": -0.463, "band_gap_eV": 0.43, "least_direct_gap_eV": 0.49, "magnetic_order": "none"}, "structure": {"cell": {"a": 8.444}, "sites": [["Ir", "8c", 0.25, 0.25, 0.25], ["As", "24g", 0, 0.1454, 0.3484]], "relaxed_in": "MS2", "starting_structure": "a measured one from the Crystallography Open Database", "before_relaxation": {"space_group": "Im-3", "cell": {"a": 8.467}, "sites": [["Ir", "8c", 0.25, 0.25, 0.25], ["As", "24g", 0, 0.1454, 0.3477]]}}, "measured": ["Measured at an unlisted temperature: a = 8.467 Å (Acta Chemica Scandinavica A 28, 99, 1974; COD 9016517). The relaxed volume is 0.8% smaller. In the measured cell, the relaxed fractional coordinates put every atom within 0.01 Å of its measured place."], "notes_on_the_results": {"notes": ["Relaxed IrAs₃: space group Im-3, 16 atoms in the primitive cell, 18.82 Å³ per atom, 9.20 g/cm³", "Neighbours: Ir has 6 As at 2.43 Å [IrAs₆ octahedron, angles 84 to 96°]. As has 2 Ir at 2.43 Å and 2 As at 2.46 and 2.56 Å.", "Formation energy: −0.463 eV per atom, from fcc Ir (space group Fm-3m) and grey As (space group R-3m).", "Magnetism: no moments survive from a start with parallel spins.", "Band gap (MS2): 0.43 eV, indirect, from Γ to P. The least direct gap is 0.49 eV, at Γ."]}, "run_times": {"this_calculation": ["VASP, MS2 single point, 2 runs (16 atoms): 4.0 min (4×4×4 k-mesh) and 6.0 min (3×3×3 k-mesh, spin-polarised, light settings) on 4 vCPUs.", "The learned potential PET-OMat, finite-difference Hessian to precondition DFT's relaxation (16 atoms): 8 s on 4 vCPUs (AMD EPYC).", "VASP, MS2 relaxation (16 atoms, 32 k-points, 3 steps): 4.1 min on 16 vCPUs (Intel Xeon).", "VASP, MS2 single point with band energies (16 atoms, 4×4×4 k-mesh, bands at 49 k-points): 8.6 min on 16 vCPUs (AMD EPYC).", "Together these used 4.1 vCPU-hours."]}}